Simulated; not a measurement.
{"formula": "ZrPdSi", "space_group": "Pnma", "property": "Seebeck coefficient against doping and temperature", "of": {"carriers": "electrons"}, "method": {"name": "Boltzmann equation at a constant relaxation time, on r²SCAN's bands with spin–orbit coupling", "program": "The DFT code and BoltzTraP2 26.3.1", "known_error": "In our tests on six undoped semimetals at 300 K, it had the wrong sign in four, and missed the measured coefficients by 9 to 177 μV/K. In later tests with the DFT code on ScAs and WSi₂, whose bands overlap by over 1 eV, it had the right signs, and missed their small coefficients by up to 7 μV/K. Our only test on a doped crystal whose bands overlap by over 0.1 eV in r²SCAN was Cu₃SbSe₄, which is really a semiconductor, and there it missed measured coefficients by up to 340 μV/K."}, "notes": ["BoltzTraP2 interpolated the bands from 741 k-points that symmetry leaves distinct, and misses further points near the edges by about 4 meV.", "Each mass is that of one parabolic band with as many electrons and the same conductivity or Seebeck coefficient. Those are of the electrons alone, and count the undoped crystal's own among them.", "The values without an axis are for grains of all orientations side by side.", "While one sign of carrier conducts, the coefficient depends on how the relaxation time changes with energy, and not on its length. The second set of values has scattering in proportion to the density of states, which in doped crystals missed measurements by more, nearly always falling short, and sometimes had the wrong sign. Among undoped semimetals it had the measured sign in CoSi, NbP, NbAs, TaAs and ScAs, but on r²SCAN's bands not in Fe₂VAl.", "Doping only moves the Fermi level in the static crystal's bands, which is crude at 10²¹ per cm³. Phonon drag and polarons are left out, and whether the crystal can be so doped or so heated isn't calculated."], "caution": "Some of these results are doubtful; see the notes after them.", "structure": {"cell": {"a": 6.637, "b": 3.898, "c": 7.614}, "sites": [["Zr", "4c", 0.026, 0.25, 0.1807], ["Pd", "4c", 0.1427, 0.25, 0.5616], ["Si", "4c", 0.2612, 0.25, 0.8774]], "relaxed_in": "r²SCAN", "starting_structure": "a calculated one from the Materials Project"}, "values": {"net_doping_per_cm3": [1e+18, 1e+19, 1e+20, 1e+21], "seebeck_coefficient_microvolt_per_K": {"300 K": [-13, -14, -23, -40], "600 K": [-10, -11, -23, -70], "900 K": [-17, -18, -26, -78]}, "seebeck_coefficient_with_scattering_by_density_of_states_microvolt_per_K": {"300 K": [-22, -21, -18, 36], "600 K": [-29, -28, -23, 25], "900 K": [-24, -24, -21, 11]}, "seebeck_coefficient_by_axis_microvolt_per_K": {"a": {"300 K": [25, 24, 14, -59], "600 K": [47, 46, 33, -82], "900 K": [35, 34, 24, -69]}, "b": {"300 K": [-22, -23, -27, -31], "600 K": [-29, -29, -37, -54], "900 K": [-26, -27, -33, -61]}, "c": {"300 K": [-35, -36, -46, -43], "600 K": [-32, -33, -47, -84], "900 K": [-47, -48, -57, -102]}}, "conductivity_over_relaxation_time_1e18_per_ohm_m_s": {"300 K": [22, 22, 24, 47], "600 K": [27, 27, 28, 45], "900 K": [34, 34, 35, 46]}, "conductivity_over_relaxation_time_by_axis_1e18_per_ohm_m_s": {"a": {"300 K": [17, 17, 16, 23], "600 K": [21, 21, 20, 25], "900 K": [26, 26, 26, 29]}, "b": {"300 K": [31, 31, 34, 66], "600 K": [36, 36, 38, 62], "900 K": [44, 44, 45, 59]}, "c": {"300 K": [17, 17, 20, 51], "600 K": [24, 24, 26, 50], "900 K": [33, 33, 34, 50]}}, "undoped_seebeck_coefficient_microvolt_per_K": {"300 K": -13, "600 K": -10, "900 K": -17}, "undoped_seebeck_coefficient_with_scattering_by_density_of_states_microvolt_per_K": {"300 K": -22, "600 K": -29, "900 K": -24}, "undoped_seebeck_coefficient_by_axis_microvolt_per_K": {"a": {"300 K": 25, "600 K": 47, "900 K": 35}, "b": {"300 K": -22, "600 K": -29, "900 K": -26}, "c": {"300 K": -35, "600 K": -32, "900 K": -47}}, "undoped_conductivity_over_relaxation_time_1e18_per_ohm_m_s": {"300 K": 22, "600 K": 27, "900 K": 34}, "undoped_conductivity_over_relaxation_time_by_axis_1e18_per_ohm_m_s": {"a": {"300 K": 17, "600 K": 21, "900 K": 26}, "b": {"300 K": 31, "600 K": 36, "900 K": 44}, "c": {"300 K": 17, "600 K": 24, "900 K": 33}}, "undoped_carriers_of_each_sign_per_cm3": {"300 K": 1.4e+20, "600 K": 2.3e+20, "900 K": 4.1e+20}, "fermi_level_above_the_conduction_band_bottom_eV": {"300 K": [0.15, 0.15, 0.18, 0.35], "600 K": [0.16, 0.16, 0.18, 0.32], "900 K": [0.17, 0.17, 0.18, 0.29]}, "conductivity_mass_in_electron_masses": {"300 K": [0.31, 0.31, 0.34, 0.61], "600 K": [0.4, 0.4, 0.42, 0.66], "900 K": [0.57, 0.57, 0.59, 0.77]}, "seebeck_mass_in_electron_masses": {"300 K": [0.69, 0.69, 0.73, 1.4], "600 K": [0.82, 0.83, 0.86, 1.5], "900 K": [1.1, 1.2, 1.2, 1.6]}, "highest_power_factor_over_relaxation_time_1e10_W_per_m_K2_s": {"300 K": 7.5, "600 K": 22, "900 K": 28}, "doping_at_that_power_factor_per_cm3": {"300 K": 1e+21, "600 K": 1e+21, "900 K": 1e+21}, "seebeck_coefficient_at_that_power_factor_microvolt_per_K": {"300 K": -40, "600 K": -70, "900 K": -78}, "overlap_of_these_bands_eV": 0.33}, "ground_state": {"method": "r²SCAN", "program": "dft", "energy_above_hull_meV_per_atom": 0, "magnetic_order": "none"}, "notes_on_the_results": {"notes": ["The undoped crystal's own electrons and holes change the coefficient by 10 μV/K or more up to 10²⁰ per cm³ at 300 K, up to 10²¹ at 600 K and up to 10²¹ at 900 K, and the second set's often at heavier doping and lower temperature too. Those values hang on the overlap, and on giving electrons and holes the same relaxation time. HSE06 gives these bands no gap.", "The bands have an overlap of 0.33 eV, against an overlap of 0.36 eV without spin–orbit coupling. A narrow gap or an overlap can change much with the method, and these results with it.", "Within 0.3 eV of their bottom, the conduction bands have minima at the zone-boundary point k = (0.5, 0, 0.5) (one valley, shared by 2 bands) and at a point near k = (0.02, 0, 0.38) (2 valleys, 0.15 eV higher). Here k is in the reciprocal axes of the conventional cell. Valleys with a barrier of under 15 meV between them count as one.", "If the real crystal has a gap, even HSE06 may leave it too narrow or closed, since the structure was relaxed without one, which can move the bonds that set it.", "The undoped values hang on the overlap, and the coefficient above all on the assumption that electrons and holes have the same relaxation time.", "The highest power factor is sought among the dopings of 10¹⁷ to 10²¹ per cm³ that give the coefficient the carriers' own sign, and leave the Fermi level within 0.5 eV of the overlap. At 300, 600 and 900 K it is still rising at one of those limits. At 300, 600 and 900 K its coefficient is under 100 μV/K in size, so the carriers' own conduction of heat would leave a poor thermoelectric."]}, "run_times": {"this_property": ["r²SCAN+SOC single point with band energies, 4 runs (12 atoms, 270 k-points): from 28 s (bands at 45 k-points) to 76 s (bands at 258 k-points) on 16 vCPUs (AMD EPYC), summing to 4.0 min.", "BoltzTraP2, band interpolation and Boltzmann transport (12 atoms, 12 bands, 741 irreducible k-points): 25 s on 4 vCPUs (Intel Xeon).", "BoltzTraP2, band interpolation and search for valleys (12 atoms, 12 bands, 741 irreducible k-points): 21 s on 4 vCPUs (Intel Xeon).", "Together these used 66 vCPU-minutes."]}}